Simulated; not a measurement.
{"material": "amorphous Nb₂O₅", "defect": "electrons trapped by the film itself, singly and as a closed-shell pair", "method": "These results are calculated by density functional theory, in the hybrid HSE06 unless a key names another functional. The film is modelled by 6 periodic cells, with no surface, which were chosen from 8 for a low energy and a wide gap. First the learned potential PET-MAD-S 1.6 quenched them from the melt at about 60 K/ps, with springs to keep hot anions from pairing. r²SCAN then aged each by keeping whichever of over 100 local disturbances lowered it, and r²SCAN+rVV10 relaxed it to zero stress. Plain r²SCAN then relaxed its atoms once more. Each site is one cell, with the deepest trap that was found in it at each charge. A pair can lie elsewhere than a single carrier, or switch several bonds, so U needn't be one trap's. Our plane-wave PAW DFT code relaxed each charge at fixed volume and spin, first in r²SCAN (500 eV) from distorted starts and from the neighbouring charges' structures, and then in HSE06 (450 eV) from the best of those, at Γ. Spin–orbit coupling and zero-point motion are left out. Charged cells have Kumagai and Oba's correction, and vertical levels that of Gake et al., both in our own code, with the film's dielectric constants from perturbation theory in r²SCAN, at Γ in one to three of its cells.", "known_error": "In our tests, mostly on vacancies, H and main-group guests in oxides and nitrides, a site's thermodynamic level in HSE06 moved by 0.05 eV in VASP at the same structures (root mean square), by 0.2 in a cell four times as large, and by 0.2 with 60% more starts, which moved a mean of six sites by 0.1. Most hardly moved, and a few by 1 eV or more. Those starts moved HSE06's vertical levels by 0.4 eV, and formation energies in both HSE06 and r²SCAN by 0.2, apart from two sites in Si₃N₄. Where we compared them, HSE06's gaps of such cells lay from about 1.5 eV under measured ones (SiO₂ and AlN) to about 1 over (Nb₂O₅), so whether a level near an edge is in a real film's gap isn't settled.", "check_against_measurements": "In HSE06, eleven vertical levels in amorphous oxides were 0.9 eV from measured absorption, photoemission and detrapping energies (root mean square), which misses our bar of 0.6, though an absorption also has the attraction that these leave out. The error in a change was 1.2 eV, against 2.1 for predicting none. HSE06's thermodynamic levels in two silicate glasses failed against redox potentials in melts: under 80% of pairs were in order, and changes were worse than predicting none. A melt compensates each charge and these cells don't, and the errors follow the defect's charge, by about 1 eV for each unit.", "warnings": ["Some of these results are doubtful; see the notes after them."], "definitions": "A level is the Fermi level at which two relaxed charges are equal in energy, whatever barrier lies between them. A vertical level keeps the atoms of its first charge, and has no attraction between electron and hole. Each method's edges are its own highest filled and lowest empty levels of the same cell with nothing added. They can be tail states, and they and the film's own traps can lie on the miscoordinated atoms that a fast quench leaves. U is the level at which a charge gains an electron less that at which it loses one. A carrier counts as spread if under about half of it lies in a sphere of 15 atoms' volume. So small a cell can't hold a shallow, hydrogen-like state. A state with no unpaired electron is spin-restricted. Each method has its own state of each charge, which is the lowest that it found, except that one with a spread carrier has to be 0.7 eV lower to count. Charges that weren't tried can be lower, as the film itself can trap further carriers. A bond is any contact within 0.45 Å of the covalent radii's sum that no third atom bridges at over 80°.", "charges_tried": ["0", "−1", "−2"], "sites": 6, "levels": [{"charges": "0/−1", "above_valence_edge_in_hse06_ev": {"mean": 3.94, "standard_deviation": 0.12, "sites": 6}, "below_conduction_edge_in_hse06_ev": {"mean": 0.37, "standard_deviation": 0.07, "sites": 6}, "above_valence_edge_by_site_in_hse06_ev": [3.74, 3.93, 4.13, 3.98, 3.92, 3.94], "above_valence_edge_in_r2scan_ev": {"mean": 3.15, "standard_deviation": 0.08, "sites": 6}}, {"charges": "−1/−2", "above_valence_edge_in_hse06_ev": {"mean": 4.03, "standard_deviation": 0.33, "sites": 6}, "below_conduction_edge_in_hse06_ev": {"mean": 0.28, "standard_deviation": 0.33, "sites": 6}, "above_valence_edge_by_site_in_hse06_ev": [4.33, 3.47, 4.18, 4.32, 3.82, 4.07], "above_valence_edge_in_r2scan_ev": {"mean": 3.24, "standard_deviation": 0.31, "sites": 6}, "notes_on_hse06": ["At 2 of the 6 sites it lies above the conduction edge, so charge −2 is at best metastable."]}, {"charges": "0/−2", "above_valence_edge_in_hse06_ev": {"mean": 3.99, "standard_deviation": 0.17, "sites": 6}, "below_conduction_edge_in_hse06_ev": {"mean": 0.33, "standard_deviation": 0.15, "sites": 6}, "above_valence_edge_by_site_in_hse06_ev": [4.04, 3.7, 4.15, 4.15, 3.87, 4.01], "above_valence_edge_in_r2scan_ev": {"mean": 3.2, "standard_deviation": 0.17, "sites": 6}}], "vertical_levels": [{"from_charge": "−1", "to_charge": "0", "above_valence_edge_in_hse06_ev": {"mean": 3.05, "standard_deviation": 0.23, "sites": 6}, "below_conduction_edge_in_hse06_ev": {"mean": 1.26, "standard_deviation": 0.22, "sites": 6}, "above_valence_edge_by_site_in_hse06_ev": [2.79, 3.2, 3.28, 3.29, 2.8, 2.96]}, {"from_charge": "−2", "to_charge": "−1", "above_valence_edge_in_hse06_ev": {"mean": 2.85, "standard_deviation": 0.38, "sites": 6}, "below_conduction_edge_in_hse06_ev": {"mean": 1.46, "standard_deviation": 0.36, "sites": 6}, "above_valence_edge_by_site_in_hse06_ev": [3.08, 2.23, 3.19, 3.01, 2.52, 3.06]}], "u_by_charge_in_hse06_ev": {"−1": {"mean": 0.09, "standard_deviation": 0.36, "sites": 6}}, "states_in_hse06": [{"charge": "0", "sites_where_it_is_the_lowest_of_the_charges_tried_somewhere_in_the_gap": 6, "sites_by_unpaired_electrons": {"0": 6}}, {"charge": "−1", "sites_by_where_its_carriers_lie": {"bound": 6}, "sites_where_it_is_the_lowest_of_the_charges_tried_somewhere_in_the_gap": 4, "sites_by_unpaired_electrons": {"1": 6}, "sites_by_element_with_most_spin": {"Nb": 6}}, {"charge": "−2", "sites_by_where_its_carriers_lie": {"bound": 6}, "sites_where_it_is_the_lowest_of_the_charges_tried_somewhere_in_the_gap": 4, "sites_by_unpaired_electrons": {"0": 6}}], "film": {"cells": 6, "atoms_in_a_cell": {"Nb": 30, "O": 75}, "atoms_of_all_its_cells_by_number_of_bonds_in_r2scan": {"Nb": {"4": 2, "5": 55, "6": 112, "7": 11}, "O": {"1": 3, "2": 316, "3": 127, "4": 4}}, "density_in_r2scan_rvv10_g_per_cm3": 4.32, "static_dielectric_constant_in_r2scan": 28.46, "electronic_dielectric_constant_in_r2scan": 4.97, "gap_in_hse06_ev": 4.31, "gap_in_r2scan_ev": 3.21}, "notes_on_the_results": {"warnings": ["A later check found that this learned potential's quench tends to leave Nb₂O₅ too open. We haven't tested how that affects the defects."]}, "run_times": ["a batch of r²SCAN relaxations in our DFT code, 54 runs (105 atoms): 13 to 637 s each on 16 vCPUs (AMD EPYC).", "a batch of HSE06 relaxations in our DFT code, 27 runs (105 atoms): 48 to 1,707 s each on 16 vCPUs (AMD EPYC).", "a batch of HSE06 single points in our DFT code, 6 runs (105 atoms): 101 to 157 s each on 16 vCPUs (AMD EPYC)."]}